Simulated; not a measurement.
{"step": "HCOOH* → COOH* + H*", "covered_by": "O*, 15 in the cell, or 13.5 a nm²", "face": "Mo(321)", "about": "Part of a network of reactions for the thermal atomic layer deposition of Mo on itself. The slab was cut from the crystal at rev-vdW-DF2's lattice (a = 3.149 Å), and is 8.2 Å thick, with its lowest 45% of atoms held. It has narrow (110) terraces, between close-packed steps. In rev-vdW-DF2's tests of this slab with Cl, CO and an adatom, a finer k-mesh than the energies' moved an energy of adsorption by up to 0.02 eV (0.9%), a wider cell (where the site was the same) by 0.010 eV (0.5%), and more held layers by 0.007 eV (0.4%), where the percentages are of those energies' mean size.", "method": "Plane-wave PAW DFT in our DFT code. rev-vdW-DF2 made the structures and vibrations, from starts that learned potentials proposed, and r²SCAN+rVV10, optB88-vdW and RPBE are single points on those structures. optB88-vdW is close kin to rev-vdW-DF2, so their agreement shows little. RPBE has no dispersion, so it binds large fragments too weakly, to the slab and to each other. A star marks what is adsorbed. Energies are electronic, with no zero-point energy unless they say so. PET-MAD ran with D3 dispersion. The slab is Mo66, with its lowest 30 atoms held, in a cell of 1.11 nm² by 25 Å, with a dipole correction. Its k-mesh is 2×2 shifted for structures and 3×3 for energies, which are extrapolated from a Gaussian smearing of 0.2 eV. Each energy had a search for lower electronic states. rev-vdW-DF2's also tested for a magnet, and the other methods have spin only where it found one. In a bond or a structure the slab's atoms are marked (s) and the layer's (l), and z is from the slab's highest atom under the layer alone. Atoms count as bonded within 1.22 times the sum of their covalent radii plus 0.1 Å, and hollows of different stacking aren't told apart. Wavenumbers are with the slab held still, so by the reduced mass the stretch of a bond to one of its atoms is too low, by up to about half where that atom is much the lighter. The layer is held still too, so the stretch of a heavy atom's bond to one of its light atoms can be several times too low. The layer's copies are spectators, and whatever the equation names is added to them. Every structure has that same count, which stay whole on the slab but are arranged anew, and its energy is taken against the layer alone, as its own search arranged it, which needn't be the lowest way. What is added can squeeze the spectators into the rest of a small cell, which can cost more than on a wide face at this coverage. Only a metal atom that is added, bare or in a complex, may bond to spectators, and not if one of its ligands is their like. Any other bond to one counts as another species, and so as another step. Whether such a layer would form, or last at a process's temperature, isn't tested here. Each reactant and product is at its lowest found, in a cell of its own with the whole layer.", "the_layer_alone_in_rev-vdW-DF2": {"copies_by_their_bonds": {"O to 3 Mo": 7, "O to 4 Mo": 5, "O to 2 Mo": 3}}, "search": "The learned potential PET-MAD began 18 scans and 40 guesses with the bonds half made, tried tops in 112 further arrangements of the spectators, and refined the lowest. DFT tried 1 of its lowest paths, and a lower one may exist. Moves between sites, of the spectators too, are taken to be faster than the step.", "known_errors": ["Against 15 barriers of small molecules on Ru, Rh, Ir and NiAl, derived from measurements (three are those of functionals that match molecular beams, one of them RPBE), the mean absolute error was 0.41 eV (46% of the mean size) in rev-vdW-DF2, 0.50 (55%) in r²SCAN+rVV10, 0.35 (39%) in optB88-vdW and 0.16 (18%) in RPBE. On average rev-vdW-DF2 put the 7 from the gas 0.56 eV (77%) too low, the 5 splittings on the surface 0.29 eV (31%) too low and the 3 recombinations 0.28 eV (22%) too high. In rev-vdW-DF2, 29 differences between them of over 0.2 eV (0.87 on average) were 58% off, and 86% had the right sign. So rev-vdW-DF2 missed our pass mark (0.2 eV and 25%, with differences under 50% off and 85% right in sign). RPBE met it. Trends between faces are barely tested. No measured case had a halogen, a precursor or a large ligand, or was on Mo or a silicide.", "That check is of clean faces. Among spectators only two values were checked, water's binding among O on Ru and CO's barrier to burning among O on Rh (with 0.44 of a layer, against the measured 0.5), and the mean absolute error was 0.18 eV (20% of the mean size) in rev-vdW-DF2, 0.33 (37%) in r²SCAN+rVV10, 0.18 (21%) in optB88-vdW and 0.27 (30%) in RPBE. These are too few for a pass.", "A lower arrangement may exist. A fragment that is no step's reactant has seldom had such a start.", "Of 161 random states and tops on covered faces, a search twice as long from another seed found one lower by over 0.1 eV for 29 (18%), by 1.12 eV at most, and only a higher one for 25. It found one for 1 of the 2 that had none.", "In 14 random cases with no spin in the narrower cells, VASP's r²SCAN+rVV10 gave the saddles' heights over their two ends within 0.008 eV of this program's on average (1.0% of their mean size), and 0.04 eV at worst."], "outcome": "The top is a saddle that was converged on DFT's forces, with a negative curvature along its mode. DFT relaxations from its two sides gave the structures before and after it. Those could stop at 0.05 eV/Å, so either may be a shelf and no true minimum.", "top_above_the_reactants_eV": {"covered": {"rev-vdW-DF2": 1.15, "r²SCAN+rVV10": 1.2, "optB88-vdW": 1.21, "RPBE": 1.1, "range": "0.11 eV, 9% of their mean size (0.06 eV without RPBE)"}, "clean": {"rev-vdW-DF2": 0.31, "r²SCAN+rVV10": 0.3, "optB88-vdW": 0.37, "RPBE": 0.45}}, "in_rev-vdW-DF2": {"apart": {"HCOOH*": "O to 2 Mo", "H*": "H to 2 Mo", "COOH*": "O to 1 Mo; C to 2 Mo"}, "along_the_path": {"before": {"eV_against_the_top_on_the_structures_mesh": -1.12, "parting_C2–H3_Å": 1.1, "bonded": "O to 2 Mo"}, "top": {"eV_against_the_top_on_the_structures_mesh": 0.0, "parting_C2–H3_Å": 1.37, "bonded": "O to 1 Mo; C to 2 Mo; H to 1 Mo"}, "after": {"eV_against_the_top_on_the_structures_mesh": -0.85, "parting_C2–H3_Å": 2.39, "bonded": "O to 1 Mo; C to 1 Mo; H to 2 Mo"}}, "at_the_top": {"bonds_to_the_slab_Å": {"O1–Mo(s)": [2.12], "C2–Mo(s)": [2.15, 2.69], "H3–Mo(s)": [1.85]}, "own_bonds_Å": {"O1–C2": 1.29, "C2–H3": 1.37, "C2–O4": 1.34, "O4–H5": 0.98}, "bader_charge_e": -0.42, "bader_charges_e": {"O1": -1.09, "C2": 1.18, "H3": -0.04, "O4": -1.05, "H5": 0.59}, "work_function_eV": {"the_layer_alone": 6.05, "with_it": 5.87}, "wavenumbers_cm-1": "564i 98 139 186 241 330 503 588 705 1054 1070 1278 1347 1607 3563", "to_the_nearest_spectators_Å": ["H3–O(l) 2.50", "C2–O(l) 2.61", "O1–O(l) 2.67"], "structure_Å": "O1 0.00 0.00 1.82; C2 -0.42 1.19 1.60; H3 -1.72 1.62 1.67; O4 0.19 2.22 2.20; H5 1.02 1.89 2.62; Mo(s) 0.30 -0.72 -0.15; Mo(s) -1.68 1.26 -0.15; O(l) -3.08 -0.07 0.43; O(l) -0.23 2.83 -0.42; O(l) -1.14 -1.98 0.43"}}, "doubts": ["The barrier to getting through the layer from the gas has no estimate here, and may be what limits this step."], "run_times": ["a search for a fragment's layers with the learned potential PET-MAD (92 atoms): 1,956 s on 16 vCPUs (AMD EPYC).", "anneals by molecular dynamics, and relaxations with a learned potential, and not DFT (81 atoms): 141 s on one shared H100.", "relaxations with a learned potential, and not DFT (81 atoms): 2 s on one shared H100.", "rev-vdW-DF2 relaxation of a slab in our DFT code, 4 runs (81 atoms): 82 to 130 s each on 16 vCPUs (AMD EPYC).", "rev-vdW-DF2 single point on a slab in our DFT code, with a search for lower electronic states, 3 runs (81 to 86 atoms): 31 to 520 s each on 16 vCPUs (AMD EPYC).", "a search for a fragment's poses with the learned potential PET-MAD (71 atoms): 361 s on 16 vCPUs (Intel Xeon).", "a search for a step's saddles with the learned potential PET-MAD, 2 runs (71 to 86 atoms): 384 to 1,497 s each on 16 vCPUs (AMD EPYC).", "a search for a fragment's poses among spectators with the learned potential PET-MAD (86 atoms): 411 s on 16 vCPUs (AMD EPYC).", "rev-vdW-DF2 search for a saddle and its ends in our DFT code, with the learned potential PET-MAD choosing the steps (86 atoms): 762 s on 16 vCPUs (AMD EPYC).", "r²SCAN+rVV10 single point on a slab in our DFT code, with a search for lower electronic states, 2 runs (81 to 86 atoms): 199 to 237 s each on 16 vCPUs (AMD EPYC).", "optB88-vdW single point on a slab in our DFT code, with a search for lower electronic states, 2 runs (81 to 86 atoms): 76 to 144 s each on 16 vCPUs (AMD EPYC, Intel Xeon).", "RPBE single point on a slab in our DFT code, with a search for lower electronic states, 2 runs (81 to 86 atoms): 53 to 72 s each on 16 vCPUs (AMD EPYC).", "rev-vdW-DF2 force constants of an adsorbate by finite differences in our DFT code (86 atoms): 428 s on 16 vCPUs (AMD EPYC)."]}